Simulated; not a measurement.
{"formula": "Pt5GaSb", "space_group": "P4/mmm", "property": "Bader charges", "method": {"name": "r²SCAN, with Bader's analysis of the density", "program": "our DFT code", "known_error": "In our tests on over 100 crystals, our DFT code's and VASP's mean charges of an element differed by 0.01 e in the median, and by about 0.3 e at most, in perchlorates, where our DFT code's match a calculation with all the electrons."}, "notes": ["Sites are numbered by element in the order of the structure's list, and are given only where an element's atoms differ by 0.05 e or more.", "A Bader charge is not an oxidation state: in a salt it's usually smaller, and in an alloy it also counts how the atoms share the space.", "Our own script averages the atoms' charges, and gives any maximum of the density on a bond between two like atoms of a non-metal or metalloid to those atoms.", "Electrons between the atoms, as in an electride, count as an atom's unless the density has a maximum there.", "The values leave out spin–orbit coupling."], "values": {"mean_charges_e": {"Pt": -0.39, "Ga": 1.03, "Sb": 0.91}, "charges_of_unlike_sites_e": {"Pt1": -0.34, "Pt2": -0.4}, "mean_basin_volumes_Å3": {"Pt": 18.1, "Ga": 10.3, "Sb": 16.8}}, "structure": {"cell": {"a": 3.967, "c": 7.469}, "sites": [["Pt", "1a", 0, 0, 0], ["Pt", "4i", 0, 0.5, 0.2562], ["Ga", "1c", 0.5, 0.5, 0], ["Sb", "1b", 0, 0, 0.5]], "relaxed_in": "r²SCAN", "starting_structure": "a calculated one from the Alexandria database"}, "ground_state": {"method": "r²SCAN", "program": "our DFT code", "energy_above_hull_meV_per_atom": 8, "magnetic_order": "none"}, "run_times": {"this_property": ["Our DFT code, r²SCAN single point with Bader charges (7 atoms, 810 k-points): 25 s on 4 vCPUs (AMD EPYC)."]}}